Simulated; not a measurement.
{"formula": "CrFe3Al2", "space_group": "Cmmm", "property": "magnetic ground state among collinear orders", "method": {"name": "r²SCAN", "program": "dft", "known_error": "On metals of V to Ni other than oxides and halides in our tests, it told rightly whether a magnet has a net moment or is an antiferromagnet in 82 of 96, made strong magnets' net moments 14% too large on average, and gave moments to 13 of 22 that have no magnetic order. Its competing phases and elements may have used any of our builds. Put on one zero, their energies agreed within 0.13 meV per atom in nine of ten, but about one magnetic run in fifty ended in another state."}, "notes": ["The moments are spins alone, and a site's is that within a sphere whose radius is about 0.4 of its atom's shortest bond.", "A label such as Fe1 counts that element's sites, in the structure's order.", "r²SCAN puts the magnetic metals Cr, Fe and Co too low in energy beside many of their compounds, so one that has been made can seem unstable, most of all where that element is among its competing phases.", "Plain r²SCAN's moments in the antiferromagnetic metals that we tested were about right where the measured ones are large, but 1 to 2 μB too high where those are about 2 μB or less. Plain r²SCAN also gives moments, small or large, to many metals that have no magnetic order."], "caution": "Some of these results are doubtful; see the notes after them.", "values": {"magnetic_order": "antiferromagnetic", "kind_of_order_is_decided_in_this_method": true, "net_moment_μB_per_formula_unit": 0.0, "site_moments_μB": {"Cr": [0.57, -0.57], "Fe1": [2.11, -2.11], "Fe2": [2.33, -2.33]}, "list_of_orders": [{"order": "the ground state's order (spins opposed in none of the Fe2–Fe2 pairs at 2.68 Å, none of the Fe1–Fe1 pairs at 2.76 Å, half of the Fe2–Fe2 pairs at 2.84 Å, none of the Fe1–Fe1 pairs at 2.91 Å and half of the Fe1–Fe2 pairs at 2.96 Å)", "energy_meV_per_magnetic_atom": -124}, {"order": "spins opposed in none of the Fe2–Fe2 pairs at 2.68 Å, none of the Fe1–Fe1 pairs at 2.76 Å, none of the Fe2–Fe2 pairs at 2.84 Å, none of the Fe1–Fe1 pairs at 2.91 Å and all of the Fe1–Fe2 pairs at 2.96 Å", "energy_meV_per_magnetic_atom": -110}, {"order": "spins opposed in none of the Fe2–Fe2 pairs at 2.68 Å, none of the Fe1–Fe1 pairs at 2.76 Å, all of the Fe2–Fe2 pairs at 2.84 Å, none of the Fe1–Fe1 pairs at 2.91 Å and all of the Fe1–Fe2 pairs at 2.96 Å", "energy_meV_per_magnetic_atom": -100}, {"order": "spins opposed in all of the Fe2–Fe2 pairs at 2.68 Å, all of the Fe1–Fe1 pairs at 2.76 Å, none of the Fe2–Fe2 pairs at 2.84 Å, all of the Fe1–Fe1 pairs at 2.91 Å and none of the Fe1–Fe2 pairs at 2.96 Å", "energy_meV_per_magnetic_atom": -82}, {"order": "parallel spins", "energy_meV_per_magnetic_atom": 0}]}, "structure": {"cell": {"a": 4.127, "b": 12.406, "c": 5.673}, "sites": [["Cr", "4i", 0, 0.1611, 0], ["Fe", "4k", 0, 0, 0.2435], ["Fe", "8n", 0, 0.3288, 0.2361], ["Al", "2b", 0.5, 0, 0], ["Al", "2c", 0.5, 0, 0.5], ["Al", "4j", 0, 0.1653, 0.5]], "relaxed_in": "r²SCAN", "starting_structure": "a calculated one from the Alexandria database"}, "ground_state": {"method": "r²SCAN", "program": "dft", "energy_above_hull_meV_per_atom": 165}, "notes_on_the_results": {"notes": ["By their coarse meshes of k-points, the list's energies can be several meV off.", "Spins are opposed in all of the Cr–Fe1 pairs at 2.43 Å and in 1/3 of the Cr–Fe2 pairs at 2.47 Å.", "This is the lowest state found from 86 collinear starts. The list's distances and energies, per Cr or Fe atom, are from rougher runs with fewer k-points, on one structure close to the final one. With the two compared states relaxed and with the full k-points, this state lies 40 meV per Cr or Fe atom below parallel spins. The list leaves out further states, from −77 up.", "In its magnetic order, a distortion strains the crystal by up to 1.5% and shifts atoms by up to 0.02 Å, which is averaged out in the structure that is given."]}}